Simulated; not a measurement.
{"formula": "Fe2Sc3B2N3", "space_group": "I4/mmm", "property": "electric field gradients and quadrupole couplings", "method": {"name": "r²SCAN", "program": "dft", "known_error": "In our tests on 74 crystals, none a known magnet or with a U, 83 quadrupole couplings lay typically 10% from the measured ones, but small ones can be far off, and in four salts with nearly degenerate d orbitals Fe's Mössbauer splittings were mostly 1.6 to 3 times too large."}, "notes": ["The gradients are for atoms at rest. Vzz is the tensor's principal value of largest size. A coupling is the size of eQVzz/h, for the isotope's tabulated quadrupole moment Q (Stone, IAEA, INDC(NDS)-0833, 2021). A site's number counts its element's sites in the structure's order.", "The gradients are those of the magnetic state, whose order, uneven filling of the orbitals or slight distortion can give a site a gradient or an asymmetry that the structure's symmetry forbids. Where it makes a site's atoms differ, the largest is given. An NQR line leaves out the hyperfine field of that order, which would split it.", "The remaining notes are on the crystal's structure and ground state.", "r²SCAN can give a metal moments that are too large, or that the real one lacks, and can choose the wrong order."], "caution": "The crystal's structure or ground state is in some doubt; see the notes after the results.", "values": {"sites": {"Fe": {"Vzz_1e21_V_per_m2": -0.15, "asymmetry": 0.0}, "Sc1": {"Vzz_1e21_V_per_m2": -2.46, "asymmetry": 0.0, "isotope": "45Sc", "quadrupole_coupling_size_MHz": 13.1, "highest_NQR_line_MHz": 2.8}, "Sc2": {"Vzz_1e21_V_per_m2": -1.41, "asymmetry": 0.0, "isotope": "45Sc", "quadrupole_coupling_size_MHz": 7.49, "highest_NQR_line_MHz": 1.61}, "B": {"Vzz_1e21_V_per_m2": -1.18, "asymmetry": 0.0, "Vzz_axis": "along c (towards a neighbouring N)", "isotope": "11B", "quadrupole_coupling_size_MHz": 1.16, "highest_NQR_line_MHz": 0.581}, "N1": {"Vzz_1e21_V_per_m2": 0.26, "asymmetry": 0.0, "isotope": "14N", "quadrupole_coupling_size_MHz": 0.13, "highest_NQR_line_MHz": 0.098}, "N2": {"Vzz_1e21_V_per_m2": -0.94, "asymmetry": 0.0, "isotope": "14N", "quadrupole_coupling_size_MHz": 0.462, "highest_NQR_line_MHz": 0.347}}}, "structure": {"cell": {"a": 3.254, "c": 19.663}, "sites": [["Fe", "4d", 0, 0.5, 0.25], ["Sc", "2a", 0, 0, 0], ["Sc", "4e", 0, 0, 0.3844], ["B", "4e", 0, 0, 0.1827], ["N", "2b", 0, 0, 0.5], ["N", "4e", 0, 0, 0.1085]], "relaxed_in": "r²SCAN", "starting_structure": "a calculated one from the Alexandria database"}, "ground_state": {"method": "r²SCAN", "program": "dft", "energy_above_hull_meV_per_atom": 111, "magnetic_order": "ferromagnetic", "kind_of_order_is_decided_in_this_method": false}, "notes_on_the_results": {"notes": ["By Löwdin's projections, B's p orbital along the axis of Vzz holds 0.90 electrons, and the two across it 0.90 each on average. These counts move charge from anions to cations, so they compare only between sites with like neighbours, and to about 0.03 electron. In our tests an imbalance of under 0.2 electron followed the gradient poorly.", "At Fe, Sc1, Sc2, N1 and N2, a coarser mesh of k-points may change the gradient by up to a quarter, or by 0.04 × 10²¹ V/m² where it is small.", "The remaining notes are on the crystal's structure and ground state.", "The magnetic order is undecided, since the lowest states are too close to rank with confidence."]}, "run_times": {"this_property": ["r²SCAN single point with electric field gradients, 2 runs (10 atoms, spin-polarised): 40 s (2,048 k-points) and 51 s (3,888 k-points) on 16 vCPUs (AMD EPYC).", "r²SCAN single point (10 atoms, 1,024 k-points, spin-polarised): 32 s on 16 vCPUs (AMD EPYC).", "Together these used 33 vCPU-minutes."]}}